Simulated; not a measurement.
{"formula": "Zr6VSb2", "space_group": "P-62m", "property": "orbital make-up of the electronic states", "method": {"name": "r²SCAN, with Löwdin's projections of the states", "program": "our DFT code", "known_error": "In our tests on 61 crystals, our DFT code and VASP agreed within 0.05 eV on a centre and 1 point on a share nine times in ten, but another choice of orbitals often changes a share by 10 to 60% of itself, and typically moves a centre by 0.1 eV, or by 0.3 for an early metal's d and 0.7 for a metal's p."}, "notes": ["Our DFT code projects the states on free atoms' orbitals, made orthogonal by Löwdin's method, and our own script averages over energy, so counts and shares are approximate.", "A shell's centre is the mean energy of the middle 80% of its filled states, over all its element's atoms, and its marks are the means around their 10% and 90% points. Its count includes its share of the bonds, so a formally empty shell has one too.", "Energies are from the Fermi level, and states are counted down to −17 eV. A shell may have gaps between its marks, so its centre is a mean and needn't be a level. Weight in a distant band can pull a mark far out, and the centre too.", "Densities of states are of both spins, and are converged to about 5%, except beside narrow peaks and in dips. Those at the Fermi level are averaged over about 0.1 eV, so beside a steep edge they take in its tail.", "The rest of the states lies in shells that aren't named, such as most elements' outer s, or in no orbital, as between the atoms. Most metals' empty p shells aren't projected on, so their neighbours' counts and shares take in part of that weight.", "These states are calculated without spin–orbit coupling, which would split Sb 5p.", "The remaining notes are on the crystal's structure and ground state.", "r²SCAN can give a metal moments that are too large, or that the real one lacks, and can choose the wrong order."], "caution": "The crystal's structure or ground state is in some doubt; see the notes after the results.", "values": {"filled_shells": {"Zr 4d": {"electrons_per_atom": 3.1, "centre_eV": -1.67, "lower_mark_eV": -4.2, "upper_mark_eV": -0.4}, "V 3d": {"electrons_per_atom": 3.9, "centre_eV": -1.5, "lower_mark_eV": -2.3, "upper_mark_eV": -0.5}, "Sb 5s": {"electrons_per_atom": 1.5, "centre_eV": -10.26, "lower_mark_eV": -10.8, "upper_mark_eV": -8.2}, "Sb 5p": {"electrons_per_atom": 3.7, "centre_eV": -3.62, "lower_mark_eV": -5.0, "upper_mark_eV": -1.5}}, "states_at_the_fermi_level_per_eV_per_atom": 0.76, "mean_states_per_eV_per_atom_in_ranges_from_the_fermi_level": {"−1.5 to 0 eV": 0.99, "−0.3 to 0 eV": 0.65, "0 to 0.3 eV": 0.79, "0 to 1.5 eV": 0.81}, "shares_at_the_fermi_level_percent": {"Zr 4d": 76, "V 3d": 15, "Sb 5p": 2, "the rest": 7}, "states_at_the_fermi_level_per_eV_per_atom_of_its_element": {"Zr 4d": 0.87, "V 3d": 1.0, "Sb 5s": 0.005, "Sb 5p": 0.08}}, "structure": {"cell": {"a": 7.779, "c": 3.777}, "sites": [["Zr", "3f", 0.4016, 0, 0], ["Zr", "3g", 0.7561, 0, 0.5], ["V", "1a", 0, 0, 0], ["Sb", "2d", "1/3", "2/3", 0.5]], "relaxed_in": "r²SCAN", "starting_structure": "a calculated one from the Alexandria database"}, "ground_state": {"method": "r²SCAN", "program": "our DFT code", "energy_above_hull_meV_per_atom": 18, "magnetic_order": "antiferromagnetic"}, "notes_on_the_results": {"notes": ["Within 1.5 eV of the Fermi level the density of states, per eV and atom and averaged over about 0.1 eV, is highest (1.41) at −1.45 eV. It stays above half of that from −2.18 to −0.28 eV, which reaches beyond those 1.5 eV. Within 1.5 eV of the Fermi level it is lowest (0.62) at −0.20 eV.", "The remaining notes are on the crystal's structure and ground state.", "In its magnetic order, a distortion strains the crystal by up to 0.5% and shifts atoms by up to 0.05 Å, which is averaged out in the structure that is given."]}, "run_times": {"this_property": ["Our DFT code, r²SCAN single point with density of states (18 atoms, 6×6×6 k-mesh, 10×10×10 k-mesh for the density of states, spin-polarised): 3.4 min on 16 vCPUs (AMD EPYC)."]}}